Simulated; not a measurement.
{"formula": "AgScSnTe3", "space_group": "P2_1/m", "property": "band gap under pressure", "method": {"name": "r²SCAN+rVV10, from cells of slightly less and more volume with the shape and atoms relaxed, at 0 K", "program": "dft", "known_error": "In our tests of r²SCAN on nine mostly stiff crystals without moments, the gap's dE/d ln V was on average 1.0 eV from the measured one and its dE/dP 7 meV per GPa, though a soft crystal's error per GPa can be many times that."}, "notes": ["The slopes leave out spin–orbit coupling, which can change them.", "The remaining notes are on the crystal's structure and ground state.", "r²SCAN+rVV10 puts Cu's and Ag's filled d levels too high, so such a compound's gap is typically 0.6 to 1.1 eV too narrow, and can close.", "With spin–orbit coupling a gap in r²SCAN+rVV10 is usually too narrow, so it needn't be nearer the real one than the gap without."], "caution": "Some of these results are doubtful; see the notes after them.", "values": {"gap_slope_with_pressure_meV_per_GPa": -63.5, "gap_slope_with_log_volume_eV": 2.91, "least_direct_gap_slope_with_log_volume_eV": 2.38, "hydrostatic_bulk_modulus_GPa": 45.8}, "structure": {"cell": {"a": 8.462, "b": 4.213, "c": 9.725, "beta": 104.8}, "sites": [["Ag", "2e", 0.0829, 0.25, 0.0854], ["Sc", "2e", 0.6811, 0.25, 0.6724], ["Sn", "2e", 0.2055, 0.25, 0.7554], ["Te", "2e", 0.0932, 0.25, 0.3714], ["Te", "2e", 0.5694, 0.25, 0.3566], ["Te", "2e", 0.7211, 0.25, 0.9815]], "relaxed_in": "r²SCAN+rVV10", "starting_structure": "a calculated one from the Alexandria database"}, "ground_state": {"method": "r²SCAN+rVV10", "program": "dft", "energy_above_hull_meV_per_atom": 51, "band_gap_eV": 0.69, "band_gap_with_spin_orbit_eV": 0.56, "magnetic_order": "none"}, "notes_on_the_results": {"notes": ["With 2% less and more volume (steps of 0.02 in ln V), and the shape and atoms relaxed, the pressure changes by +0.96 and −0.87 GPa, which is a bulk modulus of 45.8 GPa. Each 1% of volume changes a by 0.47%, b by 0.21% and c by 0.28%, and the angles too.", "The r²SCAN+rVV10 gap changes by −57 meV when squeezed and by +59 meV when stretched, so dE/d ln V is 2.91 eV and dE/dP is −63.5 meV per GPa.", "The least direct gap changes by −48 meV when squeezed and by +47 meV when stretched, so its dE/d ln V is 2.38 eV and its dE/dP is −52.0 meV per GPa.", "Its elastic constants didn't settle whether the structure is mechanically stable, and these results are for it with its symmetry kept."]}, "run_times": {"this_property": ["r²SCAN+rVV10 relaxation in a fixed cell, 9 runs (12 atoms, 120 k-points): from 21 s (3 steps) to 54 s (6 steps) on 16 vCPUs, summing to 4.5 min.", "r²SCAN+rVV10 single point with band energies, 3 runs (12 atoms, 72 k-points): from 11 s (bands at 49 k-points) to 14 s (bands at 60 k-points) on 16 vCPUs (Intel Xeon), summing to 39 s.", "Together these used 82 vCPU-minutes."]}}